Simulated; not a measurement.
{"formula": "Ca4PdO6", "space_group": "R-3c", "property": "electric field gradients and quadrupole couplings", "method": {"name": "r²SCAN", "program": "dft", "known_error": "In our tests on 74 crystals, 83 quadrupole couplings of various elements lay typically 10% from the measured ones, and within 25% four times in five, though small ones can be far off."}, "notes": ["The gradients are for atoms at rest. Vzz is the tensor's principal value of largest size. A coupling is the size of eQVzz/h, for the isotope's tabulated quadrupole moment Q (Stone, IAEA, INDC(NDS)-0833, 2021). A site's number counts its element's sites in the structure's order.", "The remaining notes are on the crystal's structure and ground state.", "In our tests on compounds of Rh, Ir, Pd, Pt or Au with oxygen or a halogen, the gap in r²SCAN was typically 30 to 50% narrower than HSE06's, which may itself be too wide."], "values": {"sites": {"Ca1": {"Vzz_1e21_V_per_m2": -5.14, "asymmetry": 0.0, "isotope": "43Ca", "quadrupole_coupling_size_MHz": 5.07, "highest_NQR_line_MHz": 1.09}, "Ca2": {"Vzz_1e21_V_per_m2": -2.43, "asymmetry": 0.23, "isotope": "43Ca", "quadrupole_coupling_size_MHz": 2.4, "highest_NQR_line_MHz": 0.512}, "Pd": {"Vzz_1e21_V_per_m2": null}, "O": {"Vzz_1e21_V_per_m2": 11.9, "asymmetry": 0.15, "Vzz_axis": "towards a neighbouring Pd", "isotope": "17O", "quadrupole_coupling_size_MHz": 7.39, "highest_NQR_line_MHz": 2.21}}}, "structure": {"cell": {"a": 9.279, "c": 11.184}, "sites": [["Ca", "6a", 0, 0, 0.25], ["Ca", "18e", 0.3663, 0, 0.25], ["Pd", "6b", 0, 0, 0], ["O", "36f", 0.033, 0.1917, 0.3956]], "relaxed_in": "r²SCAN", "starting_structure": "a calculated one from the Materials Project"}, "ground_state": {"method": "r²SCAN", "program": "dft", "energy_above_hull_meV_per_atom": 0, "magnetic_order": "none"}, "notes_on_the_results": {"notes": ["In 10²¹ V/m², Vzz comes out as +1.4 (asymmetry 0.00) at Pd. That isn't given as a value, since it's what is left of large parts that cancel, on which our codes have disagreed.", "By Löwdin's projections, O's p orbital along the axis of Vzz holds 1.46 electrons, and the two across it 1.76 each on average. These counts move charge from anions to cations, so they compare only between sites with like neighbours, and to about 0.03 electron. They can explain a change of tens of percent in a gradient, but no smaller one."]}, "run_times": {"this_property": ["r²SCAN single point with electric field gradients (22 atoms, 128 k-points): 21 s on 4 vCPUs (Intel Xeon).", "r²SCAN single point (22 atoms, 128 k-points): 10 s on 4 vCPUs (AMD EPYC).", "Together these used 2.1 vCPU-minutes."]}}